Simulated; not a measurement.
{"formula": "Co2Ni7Pt2", "space_group": "C2/m", "property": "electric field gradients and quadrupole couplings", "method": {"name": "r²SCAN", "program": "our DFT code", "known_error": "These runs use our DFT code's usual PAW data, as the ground state did."}, "notes": ["The gradients are for atoms at rest. Vzz is the tensor's principal value of largest size. A coupling is the size of eQVzz/h, for the isotope's tabulated quadrupole moment Q (Stone, IAEA, INDC(NDS)-0833, 2021). A site's number counts its element's sites in the structure's order.", "Spin–orbit coupling is left out, which can move the gradients at and beside Pt. In our tests it moved some heavy elements' by next to nothing, and Bi's in Bi₂Se₃ by over half.", "We haven't compared a gradient at Pt with measurement, so the known error doesn't cover it.", "The gradients are those of the magnetic state, whose order, uneven filling of the orbitals or slight distortion can give a site a gradient or an asymmetry that the structure's symmetry forbids. Where it makes a site's atoms differ, the largest is given. An NQR line leaves out the hyperfine field of that order, which would split it.", "The remaining notes are on the crystal's structure and ground state.", "r²SCAN puts the magnetic metals Cr, Fe and Co too low in energy beside many of their compounds, so one that has been made can seem unstable, most of all where that element is among its competing phases.", "r²SCAN can give a metal moments that are too large, or that the real one lacks, and can choose the wrong order."], "caution": "Some of these results are doubtful; see the notes after them.", "structure": {"cell": {"a": 7.929, "b": 3.604, "c": 9.238, "beta": 105.84}, "sites": [["Co", "4i", 0.3608, 0, 0.5408], ["Ni", "2a", 0, 0, 0], ["Ni", "4i", 0.0895, 0, 0.6278], ["Ni", "4i", 0.1801, 0, 0.2846], ["Ni", "4i", 0.4601, 0, 0.1971], ["Pt", "4i", 0.2722, 0, 0.899]], "relaxed_in": "r²SCAN", "starting_structure": "a calculated one from the Alexandria database"}, "values": {"sites": {"Co": {"Vzz_1e21_V_per_m2": 2.39, "asymmetry": 0.82, "isotope": "59Co", "quadrupole_coupling_size_MHz": 24.2, "highest_NQR_line_MHz": 4.82}, "Ni1": {"Vzz_1e21_V_per_m2": 0.86, "asymmetry": 0.75, "isotope": "61Ni", "quadrupole_coupling_size_MHz": 3.35, "highest_NQR_line_MHz": 1.83}, "Ni2": {"Vzz_1e21_V_per_m2": 0.8, "asymmetry": 0.04, "isotope": "61Ni", "quadrupole_coupling_size_MHz": 3.15, "highest_NQR_line_MHz": 1.58}, "Ni3": {"Vzz_1e21_V_per_m2": 1.77, "asymmetry": 0.39, "isotope": "61Ni", "quadrupole_coupling_size_MHz": 6.92, "highest_NQR_line_MHz": 3.54}, "Ni4": {"Vzz_1e21_V_per_m2": 1.16, "asymmetry": 0.81, "isotope": "61Ni", "quadrupole_coupling_size_MHz": 4.55, "highest_NQR_line_MHz": 2.51}, "Pt": {"Vzz_1e21_V_per_m2": 2.78, "asymmetry": 0.54, "Vzz_axis": "at 65° to its shortest bond (to Ni)"}}}, "ground_state": {"method": "r²SCAN", "program": "our DFT code", "energy_above_hull_meV_per_atom": 35, "magnetic_order": "ferromagnetic"}, "notes_on_the_results": {"notes": ["At Pt, a coarser mesh of k-points changes the gradient by 5%.", "By Löwdin's projections in our DFT code, Pt's d orbitals hold 9.06 electrons, and dxy + dx²−y² − (dxz + dyz)/2 − dz² is −0.03, with z along the axis of Vzz. These counts move charge from anions to cations, so they compare only between sites with like neighbours, and to about 0.03 electron. A positive imbalance makes Vzz more positive, but uneven p orbitals, which aren't counted, often outweigh it.", "The gradient at Pt is what is left of large parts that cancel.", "The gradient at Ni1, Ni2, Ni3 and Ni4 is less sure than the known error says. In our repeats of gradients over 0.3 × 10²¹ V/m² that passed our other checks, our DFT code's and VASP's sizes differed by over a quarter at 17 of 48 sites of Ni, against 4% of the sites of most other elements.", "At Co, Ni1, Ni2, Ni3 and Ni4, a coarser mesh of k-points may change the gradient by up to a quarter, or by 0.04 × 10²¹ V/m² where it is small.", "Where the asymmetry is near 1, Vzz's sign and axis say little."]}, "run_times": {"this_property": ["Our DFT code, r²SCAN single point with electric field gradients (11 atoms, 1,600 k-points, spin-polarised): 3.7 min on 16 vCPUs (Intel Xeon).", "Our DFT code, r²SCAN single point with electric field gradients on a coarser k-mesh as a check (11 atoms, 784 k-points, spin-polarised): 3.0 min on 16 vCPUs (Intel Xeon).", "Our DFT code, r²SCAN single point (11 atoms, 784 k-points, spin-polarised): 1.8 min on 16 vCPUs (AMD EPYC).", "Together these used 2.3 vCPU-hours."]}}